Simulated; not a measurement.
{"formula": "C14H14N4O6", "space_group": "P-1", "property": "orbital make-up of the electronic states", "method": {"name": "r²SCAN+rVV10, with Löwdin's projections of the states", "program": "our DFT code", "known_error": "In our tests on 61 crystals, our DFT code and VASP agreed within 0.05 eV on a centre and 1 point on a share nine times in ten, but another choice of orbitals often changes a share by 10 to 60% of itself, and typically moves a centre by 0.1 eV, or by 0.3 for an early metal's d and 0.7 for a metal's p."}, "notes": ["Our DFT code projects the states on free atoms' orbitals, made orthogonal by Löwdin's method, and our own script averages over energy, so counts and shares are approximate.", "A shell's centre is the mean energy of the middle 80% of its filled states, over all its element's atoms, and its marks are the means around their 10% and 90% points. Its count includes its share of the bonds, so a formally empty shell has one too.", "Energies are from the valence-band top, and states are counted down to −12 eV. A shell may have gaps between its marks, so its centre is a mean and needn't be a level. Weight in a distant band can pull a mark far out, and the centre too.", "The shares of the highest filled and the lowest empty state are means over any states that are degenerate with them. Those within 0.3 eV can differ, since a flatter band nearby can outweigh that state.", "The rest of the states lies in shells that aren't named, such as most elements' outer s, or in no orbital, as between the atoms.", "The remaining notes are on the crystal's structure and ground state.", "In a crystal of molecules, the gap in r²SCAN+rVV10 was typically 35 to 45% narrower than by G₀W₀ in our tests."], "caution": "Some of these results are doubtful; see the notes after them.", "values": {"filled_shells": {"C 2p": {"electrons_per_atom": 2.4, "centre_eV": -5.58, "lower_mark_eV": -9.8, "upper_mark_eV": -2.1}, "H 1s": {"electrons_per_atom": 0.6, "centre_eV": -6.96, "lower_mark_eV": -10.3, "upper_mark_eV": -4.1}, "O 2p": {"electrons_per_atom": 4.7, "centre_eV": -3.06, "lower_mark_eV": -6.8, "upper_mark_eV": -0.6}, "N 2p": {"electrons_per_atom": 3.7, "centre_eV": -6.02, "lower_mark_eV": -10.3, "upper_mark_eV": -1.4}}, "shares_within_0.3_eV_of_the_valence_band_top_percent": {"O 2p": 89, "C 2p": 6, "H 1s": 1, "the rest": 5}, "shares_within_0.3_eV_of_the_conduction_band_bottom_percent": {"C 2p": 64, "N 2p": 25, "O 2p": 7, "the rest": 4}, "shares_of_the_highest_filled_state_percent": {"O 2p": 89, "C 2p": 6, "the rest": 5}, "shares_of_the_lowest_empty_state_percent": {"C 2p": 63, "N 2p": 25, "O 2p": 7, "the rest": 4}}, "structure": {"cell": {"a": 3.597, "b": 7.402, "c": 12.347, "alpha": 86.08, "beta": 88.9, "gamma": 82.75}, "sites": [["C", "2i", -0.003, 0.3657, 0.2245], ["C", "2i", 0.0692, 0.7078, 0.289], ["C", "2i", 0.0693, 0.423, 0.6421], ["C", "2i", 0.1293, 0.4918, 0.1506], ["C", "2i", 0.1674, 0.6653, 0.1832], ["C", "2i", 0.2995, 0.8041, 0.1014], ["C", "2i", 0.4503, 0.9301, 0.5467], ["H", "2i", 0.0385, 0.7714, 0.7947], ["H", "2i", 0.0951, 0.8387, 0.3201], ["H", "2i", 0.1665, 0.3952, 0.5608], ["H", "2i", 0.2006, 0.6887, 0.6122], ["H", "2i", 0.2065, 0.4542, 0.0693], ["H", "2i", 0.4334, 0.9665, 0.2211], ["H", "2i", 0.4925, 0.9514, 0.913], ["O", "2i", 0.3115, 0.7923, 0.517], ["O", "2i", 0.2962, 0.777, 0.0035], ["O", "2i", 0.4895, 0.0405, 0.3576], ["N", "2i", 0.099, 0.5891, 0.6747], ["N", "2i", 0.4112, 0.9518, 0.1401]], "relaxed_in": "r²SCAN+rVV10", "starting_structure": "a measured one from the Crystallography Open Database"}, "ground_state": {"method": "r²SCAN+rVV10", "program": "our DFT code", "energy_above_hull_meV_per_atom": 183, "magnetic_order": "none"}, "notes_on_the_results": {"notes": ["What a shell has below the lowest energy that is counted, as in the 2s bands of N, O and F, is left out, so its count can be short. That limit may run through a band here, so the marks and centres of H 1s and N 2p may depend on it.", "The remaining notes are on the crystal's structure and ground state.", "Its volume ends 6% smaller than in the measured structure from which it began. The calculation leaves out thermal and zero-point expansion."]}, "run_times": {"this_property": ["Our DFT code, r²SCAN+rVV10 single point with density of states (38 atoms, 84 k-points, 640-point k-mesh for the density of states): 62 s on 16 vCPUs (AMD EPYC)."]}}